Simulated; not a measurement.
{"formula": "MgHf2FeIr2Al2", "space_group": "P-4m2", "property": "Bader charges", "method": {"name": "r²SCAN, with Bader's analysis of the density", "program": "our DFT code", "known_error": "In our tests on over 100 crystals, our DFT code's and VASP's mean charges of an element differed by 0.01 e in the median, and by about 0.3 e at most, in perchlorates, where our DFT code's match a calculation with all the electrons."}, "notes": ["Sites are numbered by element in the order of the structure's list, and are given only where an element's atoms differ by 0.05 e or more.", "A Bader charge is not an oxidation state: in a salt it's usually smaller, and in an alloy it also counts how the atoms share the space.", "Our own script averages the atoms' charges, and gives any maximum of the density on a bond between two like atoms of a non-metal or metalloid to those atoms.", "Electrons between the atoms, as in an electride, count as an atom's unless the density has a maximum there.", "The values leave out spin–orbit coupling.", "The remaining notes are on the crystal's structure and ground state.", "r²SCAN puts the magnetic metals Cr, Fe and Co too low in energy beside many of their compounds, so one that has been made can seem unstable, most of all where that element is among its competing phases.", "r²SCAN can give a metal moments that are too large, or that the real one lacks, and can choose the wrong order."], "structure": {"cell": {"a": 4.44, "c": 6.387}, "sites": [["Mg", "1a", 0, 0, 0], ["Hf", "2g", 0, 0.5, 0.2615], ["Fe", "1c", 0.5, 0.5, 0.5], ["Ir", "1b", 0.5, 0.5, 0], ["Ir", "1d", 0, 0, 0.5], ["Al", "2g", 0, 0.5, 0.7379]], "relaxed_in": "r²SCAN", "starting_structure": "a calculated one from the Open Quantum Materials Database"}, "values": {"mean_charges_e": {"Mg": 1.54, "Hf": 1.47, "Fe": -0.41, "Ir": -3.44, "Al": 1.4}, "charges_of_unlike_sites_e": {"Ir1": -3.46, "Ir2": -3.41}, "mean_basin_volumes_Å3": {"Mg": 5.4, "Hf": 13.4, "Fe": 14.5, "Ir": 30.7, "Al": 8.8}}, "ground_state": {"method": "r²SCAN", "program": "our DFT code", "energy_above_hull_meV_per_atom": 88, "magnetic_order": "antiferromagnetic"}, "run_times": {"this_property": ["Our DFT code, r²SCAN single point with Bader charges (16 atoms, 360 k-points, spin-polarised): 57 s on 16 vCPUs (AMD EPYC)."]}}